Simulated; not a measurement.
{"formula": "Ba3Dy2P4S16", "space_group": "Pbcn", "property": "the band gap in LAK, TASK, mTASK or HLE17, semilocal stand-ins for a hybrid", "method": {"name": "a meta-GGA made for gaps, starting from the crystal as relaxed in r²SCAN", "program": "VASP 6.6.1", "settings": {"functional": "HLE17"}, "run_in": "HLE17", "in_general": "Each meta-GGA is self-consistent on the ground state's structure and magnetic order, without spin–orbit coupling. Against measured gaps, our mean signed errors for s–p semiconductors and for insulators over 4.5 eV were: TASK +0.1 and −0.5 eV, mTASK +0.4 and +0.5, LAK −0.2 and −2.4, HLE17 −0.3 and −1.7, and r²SCAN −0.6 and −2.5. All were low for oxides with empty d shells, and TASK averaged −0.7 in oxides and fluorides. VASP gives the levels, and our own scripts find the band edges. Any check in GPAW calls Libxc through a wrapper of our own for LAK and HLE17, and makes some of its PAW files afresh.", "caveats": ["HLE17's authors scaled its exchange and correlation empirically, partly to match semiconductors' measured band gaps, and this crystal may have been among those used.", "Our PAW files hold the 4f electrons of Dy in the core, as those of a trivalent ion, so its 4f moments and levels are left out unless a method treats that shell by name."]}, "structure": {"cell": {"a": 19.276, "b": 10.348, "c": 12.7}, "sites": [["Ba", "4c", 0, 0.117, 0.25], ["Ba", "8d", 0.2271, 0.2106, 0.6083], ["Dy", "8d", 0.0733, 0.372, 0.8875], ["P", "8d", 0.1025, 0.4954, 0.1399], ["P", "8d", 0.131, 0.0632, 0.9515], ["S", "8d", 0.0166, 0.388, 0.0992], ["S", "8d", 0.0322, 0.1201, 0.9149], ["S", "8d", 0.0685, 0.3206, 0.6696], ["S", "8d", 0.1469, 0.07, 0.1121], ["S", "8d", 0.15, 0.1145, 0.3941], ["S", "8d", 0.1517, 0.4341, 0.2694], ["S", "8d", 0.1673, 0.4949, 0.5144], ["S", "8d", 0.1915, 0.2087, 0.8861]], "relaxed_in": "r²SCAN", "starting_structure": "a measured one from the Crystallography Open Database"}, "values": {"band_gap_in_HLE17_in_eV": 2.74, "excess_of_the_least_direct_gap_over_the_band_gap_in_HLE17_in_eV": 0}, "notes_on_the_results": {"notes": ["Band gap in HLE17, by VASP, on the structure that r²SCAN gave: 2.74 eV, direct, at a point near k = (0, 0, 0.17). Here k is in the reciprocal axes of the conventional cell.", "Band gap in r²SCAN itself, by our DFT code in the ground state: 2.74 eV, indirect, from Γ to a point near k = (0.03, 0.27, 0.27)."]}, "run_times": {"this_calculation": ["VASP, HLE17 ground state and band-edge search (100 atoms, 4 k-points): 7.0 h on 60 vCPUs (AMD EPYC)."]}}